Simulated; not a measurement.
{"formula": "Mn2Co2IrPtGa2", "space_group": "P-4m2", "property": "magnetic ground state among collinear orders", "method": {"name": "r²SCAN", "program": "dft", "known_error": "On metals of V to Ni other than oxides and halides in our tests, it told rightly whether a magnet has a net moment or is an antiferromagnet in 82 of 96, made strong magnets' net moments 14% too large on average, and gave moments to 13 of 22 that have no magnetic order. Its competing phases and elements may have used any of our builds. Put on one zero, their energies agreed within 0.13 meV per atom in nine of ten, but about one magnetic run in fifty ended in another state."}, "notes": ["The moments are spins alone, and a site's is that within a sphere whose radius is about 0.4 of its atom's shortest bond.", "A label such as Co1 counts that element's sites, in the structure's order.", "The values with spin–orbit coupling rest on a further run, with no atom moved and the spins started along c. All the others leave it out.", "The polarisation is averaged over about 0.1 eV.", "Moments that are too large can reverse the polarisation's sign, as they do in iron.", "In our tests r²SCAN made most magnetic metals' net moments too large, a few by over half. A weak moment can be several times too large, and even a large one may not be real."], "caution": "Some of these results are doubtful; see the notes after them.", "structure": {"cell": {"a": 4.207, "c": 5.925}, "sites": [["Mn", "2g", 0, 0.5, 0.2464], ["Co", "1a", 0, 0, 0], ["Co", "1c", 0.5, 0.5, 0.5], ["Ir", "1b", 0.5, 0.5, 0], ["Pt", "1d", 0, 0, 0.5], ["Ga", "2g", 0, 0.5, 0.7534]], "relaxed_in": "r²SCAN", "starting_structure": "a calculated one from the Open Quantum Materials Database"}, "values": {"magnetic_order": "ferromagnetic", "kind_of_order_is_decided_in_this_method": true, "net_moment_μB_per_formula_unit": 9.53, "magnetisation_T": 1.06, "site_moments_μB": {"Mn": 3.47, "Co1": 1.4, "Co2": 1.4, "Ir": 0.09, "Pt": 0.18, "Ga": -0.06}, "spin_polarisation_at_fermi_level_percent": 29, "with_spin_orbit": {"sizes_of_spin_moments_μB": {"Mn": 3.46, "Co": 1.4, "Pt": 0.18}, "net_spin_moment_μB_per_formula_unit": 9.5}, "without_it_on_the_same_k_points": {"sizes_of_spin_moments_μB": {"Mn": 3.46, "Co": 1.4, "Pt": 0.18}, "net_spin_moment_μB_per_formula_unit": 9.48}, "list_of_orders": [{"order": "parallel spins", "energy_meV_per_magnetic_atom": 0}, {"order": "spins opposed in half of the Co1–Mn pairs at 2.56 Å, none of the Co2–Mn pairs at 2.59 Å and all at 4.90 Å", "energy_meV_per_magnetic_atom": 76}, {"order": "spins opposed in none of the Co1–Mn pairs at 2.56 Å, half of the Co2–Mn pairs at 2.59 Å and half at 4.90 Å", "energy_meV_per_magnetic_atom": 81}, {"order": "spins opposed in all of the Co1–Mn pairs at 2.56 Å, none of the Co2–Mn pairs at 2.59 Å and none at 4.90 Å", "energy_meV_per_magnetic_atom": 141}, {"order": "Co opposed to Mn (spins opposed in all of the Co1–Mn pairs at 2.56 Å, all of the Co2–Mn pairs at 2.59 Å and all at 4.90 Å)", "energy_meV_per_magnetic_atom": 312}]}, "ground_state": {"method": "r²SCAN", "program": "dft", "energy_above_hull_meV_per_atom": 0}, "notes_on_the_results": {"notes": ["By their coarse meshes of k-points, the list's energies can be several meV off.", "This is the lowest state found from 12 collinear starts. The list's distances and energies, per Mn or Co atom, are from rougher runs with fewer k-points, on the structure relaxed from parallel spins. With the two compared states relaxed and with the full k-points, the best other state of short period (spins opposed in 1/4 of the Co1–Mn pairs at 2.56 Å, 1/4 of Co2–Mn at 2.59 Å and 3/4 at 4.90 Å) lies 78 meV per Mn or Co atom higher. An order that turns over less often, as with two layers up and two down, or unevenly, as with one spin in four, lies closer to parallel spins, at +73 meV per Mn or Co atom with the full k-points, but isn't counted as the best other state. The list leaves out further states, from +86 up."]}}